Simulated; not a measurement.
{"formula": "MgCd2ZnSe4", "space_group": "I-4", "property": "point defect", "of": {"defect": "Li on Mg's site"}, "method": {"name": "HSE06 supercell at one k-point, with the atoms held where r²SCAN+rVV10 left them after a search in PBEsol, and corrected for its size", "program": "VASP 6.6.1, with our DFT code for the band gap and the permittivities, and pydefect 0.10.1 for the correction", "known_error": "Only two deep acceptors' levels were checked, which were 0.06 and 0.13 eV deeper than measured."}, "notes": ["Charges from +1 to −1 were calculated, in a supercell of 48 atoms whose images lie 11.1 Å apart. There, at one mean-value k-point, away from Γ, VASP relaxed eight defect structures with PBEsol, and then, with r²SCAN+rVV10, the best at each charge that the defect held. A relaxation stops, often at its first step in the second functional, once it is predicted to gain under 4 meV more in the first or 8 meV in the second, and that gain is counted. One that runs out of steps may have up to 50 meV left. The size correction (after Kumagai and Oba) uses a static permittivity of 8.8.", "This Li has no valence electron left to give once the defect's charge is −1, so at +1 the further holes are on the host's atoms, some of which may have formed a new bond. Only the nearest neighbours are listed, so longer bonds may be left out.", "The remaining notes are on the crystal's structure and ground state.", "The gap in r²SCAN+rVV10 is typically 20 to 30% too narrow, by our tests."], "structure": {"cell": {"a": 5.946, "c": 11.843}, "sites": [["Mg", "2a", 0, 0, 0], ["Cd", "2b", 0, 0, 0.5], ["Cd", "2c", 0, 0.5, 0.25], ["Zn", "2d", 0, 0.5, 0.75], ["Se", "8g", 0.2299, 0.2579, 0.8716]], "relaxed_in": "r²SCAN+rVV10", "starting_structure": "a calculated one from the Open Quantum Materials Database"}, "values": {"host_band_gap_eV": 2.23, "stable_charges": [1, -1], "transition_levels": [{"charges": "+1/-1", "above_valence_band_eV": 0.34, "below_conduction_band_eV": 1.89}]}, "ground_state": {"method": "r²SCAN+rVV10", "program": "our DFT code", "energy_above_hull_meV_per_atom": 12, "magnetic_order": "none"}, "notes_on_the_results": {"notes": ["VASP then ran HSE06 on three of the defect's structures and on the perfect cell, with the atoms held. Those are the states that were stable in r²SCAN or might become so, and the hybrid hasn't tested any other charge. The valence-band top is the perfect cell's highest level, moved by r²SCAN's step from its k-point to the true top, and the gap of 2.2 eV is HSE06's by our DFT code.", "As the Fermi level rises through the gap, the defect's charge goes from +1 to −1. (+1/−1) lies 0.34 eV above the valence-band top and 1.89 eV below the conduction-band bottom. It takes more than one electron at once (negative U), and there the charge 0 lies 0.23 eV higher by a hydrogen-like estimate.", "Counting from the valence-band top, the study from r²SCAN+rVV10's energies, in the same gap, has (+1/−1) at 0.18 eV.", "At a charge of −1, it has 4 Se at 2.49 Å, where Mg had 4 Se at 2.56 Å. At a charge of +1, it has 4 Se at 2.38 to 2.52 Å, where Mg had 4 Se at 2.56 Å, and lies 0.5 Å off the site, and one Se atom has moved 1.1 Å off its site."]}, "run_times": {"this_property": ["Our DFT code, r²SCAN single point, 2 runs (8 atoms): 6 s (4×4×4 k-mesh) and 14 s (200 k-points) on 4 vCPUs.", "Our DFT code, r²SCAN single point with band energies, 3 runs (8 atoms): from 11 s (4×4×4 k-mesh, bands at 62 k-points) to 14 s (5×5×5 k-mesh, bands at 4 k-points) on 4 vCPUs, summing to 39 s.", "Our DFT code, HSE06 single point (8 atoms, 4×4×4 k-mesh): 39 s on 16 vCPUs (AMD EPYC).", "Our DFT code, r²SCAN DFPT Γ-point phonons, permittivity and Born charges with their ground state (8 atoms, 75 k-points, further k-points of its own for the field's response): 43 s on 16 vCPUs (AMD EPYC).", "pydefect, finite-size charge corrections, 12 runs: 2 s each on 4 vCPUs, summing to 24 s.", "Its runs, timed or not, include those on the perfect crystal, and the semilocal search for the defect's structures."]}}